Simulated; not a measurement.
{"formula": "Al2BiSb", "space_group": "I-42d", "property": "point defect", "of": {"defect": "Bi on Al's site"}, "method": {"name": "r²SCAN+rVV10 supercell at one k-point, searched from several starting structures in PBEsol, corrected for its size, and set against HSE06's band edges", "program": "VASP 6.6.1, with our DFT code for the band edges and the permittivity, and pydefect 0.10.1 for the correction"}, "notes": ["Charges from +2 to −4 were calculated, in a supercell of 48 atoms whose images lie 11.7 Å apart. There, at one mean-value k-point, away from Γ, VASP relaxed 27 defect structures with PBEsol, and then, with r²SCAN+rVV10, the best at each charge that the defect held. A relaxation stops, often at its first step in the second functional, once it is predicted to gain under 4 meV more in the first or 8 meV in the second, and that gain is counted. One that runs out of steps may have up to 50 meV left. The size correction (after Kumagai and Oba) uses a static permittivity of 13.4.", "Only the nearest neighbours are listed, so longer bonds may be left out.", "The remaining notes are on the crystal's structure and ground state.", "The ground state's two gaps alone don't show whether spin–orbit coupling has inverted the bands.", "Without spin–orbit coupling, the gap in r²SCAN+rVV10 of a compound of Pb, Bi or Po can be far wider than the real one, as it is in PbTe and Bi₂Te₃.", "With spin–orbit coupling a gap in r²SCAN+rVV10 is usually too narrow, unless the bands are inverted, so it needn't be nearer the real one than the gap without."], "caution": "Some of these results are doubtful; see the notes after them.", "values": {"host_band_gap_eV": 1.26, "stable_charges": [1, 0], "further_charges_may_be_stable": true, "transition_levels": [{"charges": "+1/0", "above_valence_band_eV": 0.51, "below_conduction_band_eV": 0.76}], "formation_energy_with_fermi_level_at_valence_band_top_eV": {"+1": 0.96, "0": 1.47, "-1": 2.9, "-2": 4.2, "-3": 6.05}, "formation_energy_with_fermi_level_in_mid_gap_eV": 1.47, "growth_for_these_energies": {"favours_the_defect": "most", "chemical_potentials_from_elements_at_0_K_eV": {"Bi": 0.0, "Al": 0.0}, "in_equilibrium_with": ["the phases into which the crystal would decompose, in its place", "elemental Al", "elemental Bi"]}, "unpaired_electrons": {"+1": 1, "0": 0}, "capture_of_a_carrier": {"charge_before": 1, "captures": "electron", "zero_phonon_line_eV": 0.75, "relaxation_energy_eV": 0.09, "mean_phonon_energy_meV": null, "huang_rhys_factor": null, "classical_barrier_to_nonradiative_capture_eV": null, "emission_peak_if_radiative_eV": 0.67, "emission_width_at_300_K_eV": 0.16}}, "structure": {"cell": {"a": 6.247, "c": 12.489}, "sites": [["Al", "8d", 0.2591, 0.25, 0.125], ["Bi", "4a", 0, 0, 0], ["Sb", "4b", 0, 0, 0.5]], "relaxed_in": "r²SCAN+rVV10", "starting_structure": "a calculated one from the Alexandria database"}, "ground_state": {"method": "r²SCAN+rVV10", "program": "our DFT code", "energy_above_hull_meV_per_atom": 14, "magnetic_order": "none"}, "notes_on_the_results": {"notes": ["Aligned by the mean electrostatic potential, HSE06's valence-band top lies 0.19 eV below r²SCAN+rVV10's, and its conduction-band bottom 0.01 eV below r²SCAN+rVV10's, whose gap is 1.08 eV with the supercell's settings. These values leave out spin–orbit coupling, which narrows the ground state's gap by 0.39 eV. Unless it is said below, a deep level stays put while those edges move, so its depth changes by that edge's shift.", "No negative state was found to be stable in the gap (though the crossing (0/−1) lies only 0.17 eV inside the conduction band). It isn't clear whether one of its orbitals shifts with a band edge from r²SCAN to HSE06, which leaves its level (+2/+1) unsettled.", "At a charge of +2, it has 2 Sb at 2.92 Å and 2 Bi at 3.00 Å, where Al had 2 Sb at 2.67 Å and 2 Bi at 2.74 Å. At a charge of +1, with one unpaired electron and 72% of the atoms' spin on two Bi and two Sb, it has 2 Sb at 2.96 Å and 2 Bi at 3.02 Å, where Al had 2 Sb at 2.67 Å and 2 Bi at 2.74 Å. At a charge of 0, it has 2 Sb at 3.00 Å and 2 Bi at 3.04 Å, where Al had 2 Sb at 2.67 Å and 2 Bi at 2.74 Å.", "At a charge of −2 it or the atoms near it can rearrange, but the best such structure that was found misses being stable by 0.20 eV where it comes nearest: it has 1 Al at 2.85 Å, 2 Sb at 3.01 to 3.11 Å and 2 Bi at 3.05 to 3.46 Å, where Al had 2 Sb at 2.67 Å and 2 Bi at 2.74 Å, and lies 1.1 Å off the site, and one Sb atom has moved 1.1 Å away from the defect's site.", "These energies put the crystal 14 meV per atom above its competing phases of other formulas, which is within the functional's error, so it is taken as level with them, which narrows the chemical potentials' range or fixes them.", "At a charge of +1 the defect can capture an electron from the conduction-band bottom, which frees 0.75 eV. The atoms then move, by 3.4 amu^½ Å in mass-weighted distance, and give 0.09 eV to phonons, so the emission peaks at 0.67 eV. They relax too little within the cell for the phonons' energy to be told from noise, but by a classical estimate the band is 0.16 eV wide at half its height at 300 K. As it came, that energy is 26 meV, for a Huang–Rhys factor of 3.4, which is only for information. The two states' parabolas cross 1.2 eV up, which is the classical barrier to capture without light. Any error in HSE06's gap passes into these energies. With so little relaxation the barrier can't be told from noise either. In our tests in GaN, this method's emission peaks were 0.15 to 0.9 eV too low.", "The energy at a charge of +2 turns on whether one of its orbitals shifts with a band edge from r²SCAN to HSE06, so neither that nor its levels are settled. Whether a charge more positive than +1 is stable isn't known, since that turns on an energy that this method can't give.", "These numbers aren't settled, and are only for information. With the Fermi level at the valence-band top, the formation energy came out at 0.85 eV at a charge of +2. Counted from the valence-band top, the runs put the level (+2/+1) at 0.11 eV.", "With the Fermi level at the valence-band top, the formation energy is 7.81 eV at a charge of −4. By these runs that charge is never stable, and in a larger cell the defect may not keep it."], "on_the_method": {"known_error": "This sort of defect wasn't checked systematically, but donors' levels deeper than 0.1 eV were 0.4 eV from measured ones on average, and anion vacancies' 0.6 eV; formation energies were 0.5 eV off for Schottky and Frenkel pairs, nearly all in halides, and a like calculation of neutral oxygen vacancies was 0.8 eV off."}}, "run_times": {"this_property": ["Our DFT code, r²SCAN single point, 2 runs (8 atoms): 5 s (36 k-points) and 8 s (147 k-points) on 4 vCPUs (AMD EPYC).", "Our DFT code, r²SCAN single point with band energies, 2 runs (8 atoms, 36 k-points): 6 s (bands at 14 k-points) and 10 s (bands at 49 k-points) on 4 vCPUs (AMD EPYC).", "Our DFT code, HSE06 single point with band energies (8 atoms, 75 k-points, bands at 3 k-points): 60 s on 16 vCPUs (AMD EPYC).", "Our DFT code, r²SCAN single point with band energies (8 atoms, 75 k-points, bands at 4 k-points): 6 s on 4 vCPUs (AMD EPYC).", "Our DFT code, r²SCAN DFPT Γ-point phonons, permittivity and Born charges with their ground state (8 atoms, 5×5×5 k-mesh, 9×9×9 k-mesh for the density and further k-points of its own for the field's response): 75 s on 16 vCPUs (AMD EPYC).", "pydefect, finite-size charge corrections, 28 runs: 2 to 4 s each on 4 vCPUs, summing to 65 s.", "Its runs, timed or not, include those on the perfect crystal, and any on an element, but not those behind its hull of competing phases."]}}